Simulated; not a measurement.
{"formula": "Cs2Mg3VF12", "space_group": "C2/m", "property": "relaxed structure and formation energy", "method": {"name": "r²SCAN+U (U = 1 eV on V)", "program": "dft", "known_error": "On oxides and halides with a U in our tests, it missed measured formation enthalpies by 0.03 eV per atom and volumes by 1% on average. Its competing phases and elements may have used any of our builds. Put on one zero, their energies agreed within 0.13 meV per atom in nine of ten, but about one magnetic run in fifty ended in another state."}, "notes": ["A learned potential took the relaxation's first steps, and DFT finished it. No distortion of lower symmetry was looked for, except any that an order of spins or orbitals brings, so the crystal may be unstable against one.", "The hull is built from a list of measured and predicted phases of these elements, in the same method. Most of those were relaxed by a learned potential and then loosely by DFT, which in a few left the potential's cell as it was.", "The energies of the metals with a U, and of O₂, F₂ and Cl₂, each have a shift that is fitted to measured formation enthalpies.", "In our tests on fluorides of Cr and Co, the method favoured the metal's higher valence by about 0.2 eV per metal atom, which bears on the energy above the hull.", "A label such as Mg1 counts that element's sites, in the structure's order.", "The formation energy is relative to bcc Cs, hcp Mg, V's fitted energy and F₂'s fitted energy.", "Our list of phases has no other structure of this formula, so none was compared.", "In our tests on five chlorides and bromides, the gap in r²SCAN with a U was up to 1.5 eV too narrow. We have tested no fluoride, whose gap may be several eV too narrow.", "r²SCAN+U can choose the wrong magnetic order, or give one to a crystal that really has none.", "A U can give moments to a compound with one d electron that really has none, as it does the metal SrVO₃, and VO₂, whose ions really pair.", "With a U, an order of the d orbitals can distort a crystal far more than it really does."], "caution": "Some of these results are doubtful; see the notes after them.", "values": {"formation_energy_eV_per_atom": -3.482, "energy_above_hull_meV_per_atom": 35, "band_gap_eV": 1.52, "gap_is_direct": true, "least_direct_gap_eV": 1.52, "density_g_per_cm3": 3.73, "volume_Å3_per_atom": 15.27, "magnetic_order": "ferromagnetic", "kind_of_order_is_decided_in_this_method": false, "net_moment_μB_per_formula_unit": 1.0, "dimensions_of_bonding": 3, "is_polar": false, "nearest_neighbours_Å": {"V–F": 1.84, "Mg–F": 1.94, "Cs–F": 3.04}, "neighbours": {"Cs": "9 F at 3.04 to 3.54 Å [6 more F at 3.67 to 3.68 Å]", "Mg1 and Mg2": "6 F at 1.94 to 2.07 Å [MgF₆ octahedron]", "V": "6 F (4 at 1.84 and 2 at 1.86 Å) [VF₆ octahedron]", "F1 and F3": "1 V at 1.84 to 1.86 Å, 1 Mg at 2.06 to 2.07 Å and 1 Cs at 3.32 to 3.35 Å", "F2 and F4": "2 Mg at 1.94 to 1.95 Å (138° apart) and 2 Cs (1 at 3.04 to 3.05 and 1 at 3.53 to 3.54 Å)"}, "shortest_distances_of_other_pairs_Å": {"Mg–Mg": 3.63, "Mg–V": 3.66}, "lowest_mixture_of_other_formulas": [{"formula": "MgF2", "space_group": "P4_2/mnm", "share_of_atoms": 0.5, "formation_energy_eV_per_atom": -3.849, "structure_is_from": "the Materials Project"}, {"formula": "Cs2VF6", "space_group": "P-3m1", "share_of_atoms": 0.5, "formation_energy_eV_per_atom": -3.184, "structure_is_by_analogy": true}], "energy_above_that_mixture_meV_per_atom": 35}, "structure": {"cell": {"a": 12.574, "b": 7.263, "c": 7.347, "beta": 125}, "sites": [["Cs", "4i", 0.3873, 0, 0.665], ["Mg", "2a", 0, 0, 0], ["Mg", "4e", 0.25, 0.25, 0], ["V", "2c", 0, 0, 0.5], ["F", "4i", 0.0658, 0, 0.3292], ["F", "4i", 0.3172, 0, 0.0667], ["F", "8j", 0.1168, 0.183, 0.6693], ["F", "8j", 0.1254, 0.1927, 0.0679]], "relaxed_in": "r²SCAN+U (U = 1 eV on V)", "before_relaxation": {"source": "a calculated one from the Alexandria database", "space_group": "R-3m", "cell": {"a": 7.363, "c": 18.519}, "sites": [["Cs", "6c", 0, 0, 0.3912], ["Mg", "9d", 0.5, 0, 0.5], ["V", "3a", 0, 0, 0], ["F", "18h", 0.1225, 0.8775, 0.9439], ["F", "18h", 0.1284, 0.8716, 0.1882]]}}, "notes_on_the_results": {"notes": ["The crystal's structure is within 0.1 Å of space group R-3m.", "The crystal's relaxation began in space group R-3m with 18 atoms in the primitive cell, and didn't keep that symmetry.", "Through its 6 F, each Mg shares corners with 4 Mg (Mg–F–Mg 138°) and 2 V. Through its 6 F, V shares corners with 6 Mg. That count leaves out Cs.", "The magnetic order is undecided, since the lowest states are too close to rank with confidence. The spins lie 7.3 Å or more apart and hardly couple, so they would be paramagnetic at all but the lowest temperatures.", "Occupations of the d shells' natural orbitals, out of 1 for each spin, with U = 1 eV on V: V, majority 0.99, 0.30, 0.28, 0.19, 0.18 and minority 0.27, 0.26, 0.16 × 2, 0.12.", "The electrons with a U may settle in several states, and this is the lowest that a search found in this cell. The orbitals with a U have less symmetry than the starting structure, and the atoms were free to follow.", "The band gap is direct, at the zone-boundary point k = (0.5, 0.5, −0.5). Both edges of the gap belong to the majority spin. The valence bands are as high at Γ, to within 0.01 eV. The conduction bands are as low at the zone-boundary point k = (1, 0, 0), to within 0.01 eV. Here k is in the reciprocal axes of the conventional cell."]}, "run_times": {"relaxation_and_ground_state": ["The learned potential PET-OMat, first guess at the structure, which DFT may not use (18 atoms): 7 s on 4 vCPUs (AMD EPYC).", "r²SCAN+U single point, 11 runs (18 atoms): from 15 s (45 k-points, light settings) to 47 s (48 k-points, spin-polarised, light settings) on 4 vCPUs (Intel Xeon), summing to 6.2 min.", "r²SCAN+U single point, 6 runs (36 atoms, spin-polarised): from 17 s (24 k-points, light settings) to 66 s (72 k-points) on 16 vCPUs (Intel Xeon), summing to 2.9 min.", "r²SCAN+U search for the lowest filling of the orbitals, 3 runs (18 atoms, 2×2×2 k-mesh, spin-polarised, light settings): 19 s to 3.4 min each on 4 vCPUs (Intel Xeon), summing to 5.7 min.", "r²SCAN+U relaxation, 5 runs (18 atoms, spin-polarised): from 12 s (50 k-points, 6 steps) to 28 s (48 k-points, 7 steps) on 16 vCPUs, summing to 1.8 min.", "r²SCAN+U single point with band energies, 2 runs (18 atoms, 144 k-points, spin-polarised): 14 s (bands at 17 k-points) and 36 s (bands at 78 k-points) on 16 vCPUs (Intel Xeon).", "Together these used 2.3 vCPU-hours."]}}